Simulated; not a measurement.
{"formula": "BeP2", "space_group": "C2/c", "property": "vacancy", "of": {"defect": "Be vacancy", "site": ["Be", "8f", 0.0835, 0.1864, 0.0765], "charge": 0}, "method": {"name": "r²SCAN supercell, relaxed in a fixed cell", "program": "dft", "known_error": "In 25 pure metals the vacancy's energy was 0.3 eV from the measured one on average and up to 1.1 eV off, and five vacancies other than O's in compounds with a gap were 0.2 to 1.1 eV too low; no alloy or metallic compound was checked, and of magnetic compounds only two oxides, whose O vacancies were 0.3 and 0.9 eV too high."}, "notes": ["It is in a supercell of 72 atoms that repeats every 10.0 Å.", "In the compound the chemical potential of Be is at most its element's, and wherever it is lower, the vacancy costs less by as much.", "Only the neutral defect was calculated, though in a crystal with a gap a charged one may cost less.", "An element's sites are numbered in the order in which the structure lists them."], "structure": {"cell": {"a": 10.041, "b": 10.04, "c": 7.923, "beta": 108.42}, "sites": [["Be", "8f", 0.0835, 0.1864, 0.0765], ["Be", "8f", 0.1703, 0.4394, 0.4269], ["P", "4e", 0, 0.067, 0.25], ["P", "4e", 0, 0.5578, 0.25], ["P", "8f", 0.0807, 0.312, 0.5796], ["P", "8f", 0.1659, 0.064, 0.9158], ["P", "8f", 0.2462, 0.3122, 0.2531]], "relaxed_in": "r²SCAN", "starting_structure": "a calculated one from the Materials Project"}, "values": {"formation_energy_with_its_atom_put_in_its_element_eV": 3.2, "the_same_with_no_atom_moved_eV": 3.44, "element_as": "hcp Be (space group P6_3/mmc)", "change_of_net_moment_muB": 0.0}, "ground_state": {"method": "r²SCAN", "program": "dft", "energy_above_hull_meV_per_atom": 0, "magnetic_order": "none"}, "notes_on_the_results": {"notes": ["Of the sites that DFT relaxed, the cheapest is Be1.", "Relaxing moves the nearest atoms: 4 P by up to 0.26 Å inwards. The only distance that shortens by 0.4 Å or more, to under 3.6 Å, is P–P, from 3.52 to 2.89 Å.", "The crystal's gap in r²SCAN is 1.06 eV, and the vacancy leaves 2.0 empty states in it, about 0.3 eV above the valence band (from −0.3 to 0.5 eV in this cell).", "A learned potential (PET-OMat) gave DFT its first guesses, and found no other low minimum by pushing the atoms around this vacancy. From the undistorted crystal, DFT reached the same energy. Eight further starting structures for DFT had a new bond between two of the vacancy's anions. Those gave no clearly lower form. Also relaxed: Be2, 0.17 eV higher (its largest move is P's 0.18 Å).", "The remaining notes are on the crystal's structure and ground state.", "At its size, the gap in r²SCAN is typically 20 to 40% too narrow, by our tests, and can be under half the real one."]}, "run_times": {"this_property": ["The learned potential PET-OMat, relaxations of a supercell with a vacancy (71 atoms, 2 defect positions): 42 s on 16 vCPUs (AMD EPYC).", "r²SCAN relaxation in a fixed cell, 17 runs (6 k-points): from 19 s (71 atoms, 4 steps) to 66 s (71 atoms, spin-polarised, 6 steps) on 16 vCPUs (AMD EPYC), summing to 9.5 min.", "r²SCAN single point, 26 runs (71 atoms): from 15 s (6 k-points) to 68 s (18 k-points, spin-polarised) on 16 vCPUs (AMD EPYC), summing to 13 min.", "r²SCAN single point, 2 runs (24 atoms): 8 s (18 k-points) and 11 s (54 k-points) on 4 vCPUs (AMD EPYC).", "Together these used 6.3 vCPU-hours.", "Its runs, timed or not, include those on the perfect crystal, but not any shared ones behind its element's energy."]}}